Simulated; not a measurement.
{"formula": "Pd2Pt4Ag", "space_group": "C2/m", "property": "electric field gradients and quadrupole couplings", "method": {"name": "r²SCAN", "program": "our DFT code", "known_error": "These runs use's own PAW data, which differ from the ground state's."}, "notes": ["The gradients are for atoms at rest. Vzz is the tensor's principal value of largest size. A coupling is the size of eQVzz/h, for the isotope's tabulated quadrupole moment Q (Stone, IAEA, INDC(NDS)-0833, 2021). A site's number counts its element's sites in the structure's order.", "Spin–orbit coupling is left out, which can move the gradients at and beside Pt. In our tests it moved some heavy elements' by next to nothing, and Bi's in Bi₂Se₃ by over half."], "caution": "Some of these results are doubtful; see the notes after them.", "structure": {"cell": {"a": 8.738, "b": 3.962, "c": 6.299, "beta": 99.06}, "sites": [["Pd", "4i", 0.2867, 0, 0.8585], ["Pt", "4i", 0.1443, 0, 0.4306], ["Pt", "4i", 0.4286, 0, 0.2908], ["Ag", "2a", 0, 0, 0]], "relaxed_in": "r²SCAN", "starting_structure": "a calculated one from the Alexandria database"}, "values": {"sites": {"Pd": {"Vzz_1e21_V_per_m2": 1.24, "asymmetry": 0.04, "isotope": "105Pd", "quadrupole_coupling_size_MHz": 19.8, "highest_NQR_line_MHz": 5.93}, "Pt1": {"Vzz_1e21_V_per_m2": -4.1, "asymmetry": 0.32, "Vzz_axis": "along c"}, "Pt2": {"Vzz_1e21_V_per_m2": 3.1, "asymmetry": 0.23, "Vzz_axis": "at 21° to its shortest bond (to Pt)"}, "Ag": {"Vzz_1e21_V_per_m2": 1.37, "asymmetry": 0.24}}}, "ground_state": {"method": "r²SCAN", "program": "our DFT code", "energy_above_hull_meV_per_atom": 40, "magnetic_order": "none"}, "notes_on_the_results": {"notes": ["By Löwdin's projections in our DFT code, Pt1's d orbitals hold 8.96 electrons, and dxy + dx²−y² − (dxz + dyz)/2 − dz² is −0.12, with z along the axis of Vzz; Pt2's d orbitals hold 9.00 electrons, and dxy + dx²−y² − (dxz + dyz)/2 − dz² is +0.07, with z along the axis of Vzz. These counts move charge from anions to cations, so they compare only between sites with like neighbours, and to about 0.03 electron. A positive imbalance makes Vzz more positive, but uneven p orbitals, which aren't counted, often outweigh it.", "The gradient at Pd, Pt1 and Pt2 is what is left of large parts that cancel. In our repeats of gradients over 0.3 × 10²¹ V/m² that passed our other checks, our DFT code's and VASP's sizes differed by over a quarter at 3 of 36 sites of Pd.", "At Pd and Ag, a coarser mesh of k-points may change the gradient by up to a quarter, or by 0.04 × 10²¹ V/m² where it is small.", "We haven't compared a gradient at Pt1 and Pt2 with measurement, so the known error doesn't cover it."]}, "run_times": {"this_property": ["Our DFT code, r²SCAN single point with electric field gradients (7 atoms, 3,750 k-points): 54 s on 16 vCPUs (Intel Xeon).", "Our DFT code, r²SCAN single point with electric field gradients on a coarser k-mesh as a check (7 atoms, 1,920 k-points): 2.4 min on 4 vCPUs (Intel Xeon).", "Our DFT code, r²SCAN single point (7 atoms, 810 k-points): 41 s on 4 vCPUs (AMD EPYC).", "Together these used 27 vCPU-minutes."]}}